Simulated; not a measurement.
{"series": "Ions by the loss of Me from MMe2(SiCl3), in the gas", "what_changes": "the central atom, M", "about": "These values are gathered from the members' own records, and the series may have further members that aren't given here. A pair of members is compared in the methods that have both. The methods disagree on it if two put it in opposite orders, each by more than any stated margin, and it's otherwise too close to tell if one is within that margin. Signs are counted likewise. A percentage is null where the mean size is within the margin. Agreement between methods doesn't show that they're right.", "quantities": [{"quantity": "the threshold at 0 K of dissociative attachment, with the electron on what is lost, in eV", "methods_and_checks": ["A threshold is the least energy that an electron has to bring for the parts at rest, with no barrier or resonance calculated, and a negative one means that the step gives out energy. Single points in PySCF, in a triple-zeta basis with diffuse functions (quadruple zeta for CCSD(T)), on ωB97X-D3(BJ) structures, with a shared spin–orbit shift and, unless the value is vertical, zero-point energy. A member may never have been made. Each ion has the lowest form that any start reached. Other isomers weren't searched for, and may lie lower. Thresholds of attachment aren't checked against measurements."], "members": [{"member": "e⁻ + BMe2(SiCl3) → BMe(SiCl3) + CH3⁻", "ωB97M-V": 4.37, "PBE0-D3(BJ)": 4.33, "r²SCAN-D4": 4.16, "B2GP-PLYP-D3(BJ)": 4.33, "CCSD(T)": 4.29}, {"member": "e⁻ + AlMe2(SiCl3) → AlMe(SiCl3) + CH3⁻", "ωB97M-V": 3.5, "PBE0-D3(BJ)": 3.4, "r²SCAN-D4": 3.33, "B2GP-PLYP-D3(BJ)": 3.43, "CCSD(T)": 3.43}, {"member": "e⁻ + GaMe2(SiCl3) → GaMe(SiCl3) + CH3⁻", "ωB97M-V": 3.12, "PBE0-D3(BJ)": 3.14, "r²SCAN-D4": 3.05, "B2GP-PLYP-D3(BJ)": 3.16, "CCSD(T)": 3.15}, {"member": "e⁻ + InMe2(SiCl3) → InMe(SiCl3) + CH3⁻", "ωB97M-V": 2.66, "PBE0-D3(BJ)": 2.64, "r²SCAN-D4": 2.52, "B2GP-PLYP-D3(BJ)": 2.65, "CCSD(T)": 2.64}], "agreement": {"margin": 0.05, "all methods": {"on_each_member's_sign": {"agree": 4, "disagree": 0}, "on_each_pair's_order": {"agree": 6, "disagree": 0}}, "PBE0-D3(BJ) against ωB97M-V": {"on_each_member's_sign": {"agree": 4, "disagree": 0}, "on_each_pair's_order": {"agree": 6, "disagree": 0}, "mean_difference": -0.035, "mean_absolute_difference_as_percent_of_the_mean_size": 1.3, "mean_absolute_difference_in_changes_between_members_as_percent_of_their_mean_size": 6.9}, "r²SCAN-D4 against ωB97M-V": {"on_each_member's_sign": {"agree": 4, "disagree": 0}, "on_each_pair's_order": {"agree": 6, "disagree": 0}, "mean_difference": -0.148, "mean_absolute_difference_as_percent_of_the_mean_size": 4.3, "mean_absolute_difference_in_changes_between_members_as_percent_of_their_mean_size": 8.2}, "B2GP-PLYP-D3(BJ) against ωB97M-V": {"on_each_member's_sign": {"agree": 4, "disagree": 0}, "on_each_pair's_order": {"agree": 6, "disagree": 0}, "mean_difference": -0.02, "mean_absolute_difference_as_percent_of_the_mean_size": 1.2, "mean_absolute_difference_in_changes_between_members_as_percent_of_their_mean_size": 6.5}, "CCSD(T) against ωB97M-V": {"on_each_member's_sign": {"agree": 4, "disagree": 0}, "on_each_pair's_order": {"agree": 6, "disagree": 0}, "mean_difference": -0.035, "mean_absolute_difference_as_percent_of_the_mean_size": 1.5, "mean_absolute_difference_in_changes_between_members_as_percent_of_their_mean_size": 6.9}}}, {"quantity": "the threshold at 0 K of dissociative ionisation, in eV", "methods_and_checks": ["A threshold is the least energy that an electron has to bring for the parts at rest, with no barrier or resonance calculated, and a negative one means that the step gives out energy. Single points in PySCF, in a triple-zeta basis with diffuse functions (quadruple zeta for CCSD(T)), on ωB97X-D3(BJ) structures, with a shared spin–orbit shift and, unless the value is vertical, zero-point energy. A member may never have been made. Each ion has the lowest form that any start reached. Other isomers weren't searched for, and may lie lower. The check that follows covers only the members that are marked as within it. On 16 measured thresholds of dissociative ionisation (of halomethanes, three hydrides and three carbonyls), ωB97M-V is off by a mean of 0.25 eV (2.1%), which passes the limit of 3% that was set beforehand, as do its trends."], "members": [{"member": "e⁻ + BMe2(SiCl3) → BMe(SiCl3)⁺ + CH3 + 2 e⁻", "ωB97M-V": 11.29, "PBE0-D3(BJ)": 11.31, "r²SCAN-D4": 11.12, "B2GP-PLYP-D3(BJ)": 11.22, "CCSD(T)": 11.31}, {"member": "e⁻ + AlMe2(SiCl3) → AlMe(SiCl3)⁺ + CH3 + 2 e⁻", "ωB97M-V": 10.1, "PBE0-D3(BJ)": 10.03, "r²SCAN-D4": 9.95, "B2GP-PLYP-D3(BJ)": 9.99, "CCSD(T)": 10.14}, {"member": "e⁻ + GaMe2(SiCl3) → GaMe(SiCl3)⁺ + CH3 + 2 e⁻", "ωB97M-V": 9.6, "PBE0-D3(BJ)": 9.53, "r²SCAN-D4": 9.45, "B2GP-PLYP-D3(BJ)": 9.51, "CCSD(T)": 9.67}, {"member": "e⁻ + InMe2(SiCl3) → InMe(SiCl3)⁺ + CH3 + 2 e⁻", "ωB97M-V": 9.03, "PBE0-D3(BJ)": 8.89, "r²SCAN-D4": 8.77, "B2GP-PLYP-D3(BJ)": 8.86, "CCSD(T)": 9.02}], "agreement": {"margin": 0.05, "all methods": {"on_each_member's_sign": {"agree": 4, "disagree": 0}, "on_each_pair's_order": {"agree": 6, "disagree": 0}}, "PBE0-D3(BJ) against ωB97M-V": {"on_each_member's_sign": {"agree": 4, "disagree": 0}, "on_each_pair's_order": {"agree": 6, "disagree": 0}, "mean_difference": -0.065, "mean_absolute_difference_as_percent_of_the_mean_size": 0.7, "mean_absolute_difference_in_changes_between_members_as_percent_of_their_mean_size": 6.6}, "r²SCAN-D4 against ωB97M-V": {"on_each_member's_sign": {"agree": 4, "disagree": 0}, "on_each_pair's_order": {"agree": 6, "disagree": 0}, "mean_difference": -0.183, "mean_absolute_difference_as_percent_of_the_mean_size": 1.8, "mean_absolute_difference_in_changes_between_members_as_percent_of_their_mean_size": 4.8}, "B2GP-PLYP-D3(BJ) against ωB97M-V": {"on_each_member's_sign": {"agree": 4, "disagree": 0}, "on_each_pair's_order": {"agree": 6, "disagree": 0}, "mean_difference": -0.11, "mean_absolute_difference_as_percent_of_the_mean_size": 1.1, "mean_absolute_difference_in_changes_between_members_as_percent_of_their_mean_size": 4.4}, "CCSD(T) against ωB97M-V": {"on_each_member's_sign": {"agree": 4, "disagree": 0}, "on_each_pair's_order": {"agree": 6, "disagree": 0}, "mean_difference": 0.03, "mean_absolute_difference_as_percent_of_the_mean_size": 0.3, "mean_absolute_difference_in_changes_between_members_as_percent_of_their_mean_size": 3.6}}}, {"quantity": "the threshold at 0 K of dissociative attachment, with the electron on what remains, in eV", "methods_and_checks": ["A threshold is the least energy that an electron has to bring for the parts at rest, with no barrier or resonance calculated, and a negative one means that the step gives out energy. Single points in PySCF, in a triple-zeta basis with diffuse functions (quadruple zeta for CCSD(T)), on ωB97X-D3(BJ) structures, with a shared spin–orbit shift and, unless the value is vertical, zero-point energy. A member may never have been made. Each ion has the lowest form that any start reached. Other isomers weren't searched for, and may lie lower. Thresholds of attachment aren't checked against measurements."], "members": [{"member": "e⁻ + BMe2(SiCl3) → BMe(SiCl3)⁻ + CH3", "ωB97M-V": 2.86, "PBE0-D3(BJ)": 2.6, "r²SCAN-D4": 2.33, "B2GP-PLYP-D3(BJ)": 2.79, "CCSD(T)": 2.77}, {"member": "e⁻ + AlMe2(SiCl3) → AlMe(SiCl3)⁻ + CH3", "ωB97M-V": 1.31, "PBE0-D3(BJ)": 1.3, "r²SCAN-D4": 1.24, "B2GP-PLYP-D3(BJ)": 1.33, "CCSD(T)": 1.28}, {"member": "e⁻ + GaMe2(SiCl3) → GaMe(SiCl3)⁻ + CH3", "ωB97M-V": 0.82, "PBE0-D3(BJ)": 0.86, "r²SCAN-D4": 0.74, "B2GP-PLYP-D3(BJ)": 0.87, "CCSD(T)": 0.86}, {"member": "e⁻ + InMe2(SiCl3) → InMe(SiCl3)⁻ + CH3", "ωB97M-V": 0.23, "PBE0-D3(BJ)": 0.21, "r²SCAN-D4": 0.04, "B2GP-PLYP-D3(BJ)": 0.16, "CCSD(T)": 0.18}], "agreement": {"margin": 0.05, "all methods": {"on_each_member's_sign": {"agree": 3, "disagree": 0, "too_close_to_tell": 1}, "on_each_pair's_order": {"agree": 6, "disagree": 0}}, "PBE0-D3(BJ) against ωB97M-V": {"on_each_member's_sign": {"agree": 4, "disagree": 0}, "on_each_pair's_order": {"agree": 6, "disagree": 0}, "mean_difference": -0.0625, "mean_absolute_difference_as_percent_of_the_mean_size": 6.3, "mean_absolute_difference_in_changes_between_members_as_percent_of_their_mean_size": 10.9}, "r²SCAN-D4 against ωB97M-V": {"on_each_member's_sign": {"agree": 3, "disagree": 0, "too_close_to_tell": 1}, "on_each_pair's_order": {"agree": 6, "disagree": 0}, "mean_difference": -0.217, "mean_absolute_difference_as_percent_of_the_mean_size": 16.7, "mean_absolute_difference_in_changes_between_members_as_percent_of_their_mean_size": 17.8}, "B2GP-PLYP-D3(BJ) against ωB97M-V": {"on_each_member's_sign": {"agree": 4, "disagree": 0}, "on_each_pair's_order": {"agree": 6, "disagree": 0}, "mean_difference": -0.0175, "mean_absolute_difference_as_percent_of_the_mean_size": 4.0, "mean_absolute_difference_in_changes_between_members_as_percent_of_their_mean_size": 5.4}, "CCSD(T) against ωB97M-V": {"on_each_member's_sign": {"agree": 4, "disagree": 0}, "on_each_pair's_order": {"agree": 6, "disagree": 0}, "mean_difference": -0.0325, "mean_absolute_difference_as_percent_of_the_mean_size": 4.0, "mean_absolute_difference_in_changes_between_members_as_percent_of_their_mean_size": 4.9}}}]}